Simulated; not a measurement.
{"material": "amorphous SiO₂/largely crystalline HfO₂ with an oxide layer of 50% Yb and 50% Zr, at 3.6×10¹⁴ cations/cm²", "family": "thinner and thicker dipole layers between amorphous silica and largely crystalline hafnia", "design": {"dopant": "Zr", "codopant": "Yb", "share": 50, "cations": 4}, "added_cations_1e14_per_cm2": {"Yb": 1.81, "Zr": 1.81}, "method": "Learned potentials made this structure. NEP89 quenched the two films, and PET-MAD relaxed them, and then, with every mass set to 25 u, melted the middle of the stack at 5000 K, held it at 3200 K for 4.5 ps, cooled it to 1400 K in 9 ps and then to 100 K, and relaxed it. r²SCAN in VASP at 420 eV (PAW, Γ point, dipole correction) then relaxed it for up to 12 steps, towards 0.12 eV/Å. Atoms tagged 0 stayed where the potentials put them, and those tagged 2 moved as one body. A threshold shift is the vacuum step of a blank, which is the same stack with a layer of HfO₂, less this stack's. The learned potential is poor for open 4f shells, so it melted Lu in place of Yb, and only the DFT relaxation tells the two apart. There Yb is trivalent, with its 4f electrons held in the core, so their levels are left out of the gap. Our DFT code has no PAW file of Eu, Gd or Yb with 4f in the core, so VASP calculated these cells. The undoped ones are our DFT code's. The blank's layer has as many cations as this one. What HSE06 adds to the blank is taken from a blank with eight. No cell was tested for whether bonds still join the silica to the hafnia.", "check_against_measurements": "At this dose the method failed its check. With La, Al and Y, mean shifts from the blank were 0.165 V off, where predicting no shift gives 0.166, though the three came out in the measured order. From the stack with no layer, which wasn't the check's zero, they were 0.05 V off. The measured values were interpolated or scaled from other doses, and the other elements and quantities are unchecked at this one. No measured shift was compared for Yb. No measured shift was compared for Zr.", "limits": "There is no silicon channel, gate metal or fixed charge, and the layer was put at the interface by hand. The potentials have no explicit long-range electrostatics. PET-MAD's energies favour large dipoles more than r²SCAN's do, so it probably exaggerates differences between layers. The slab's free faces can set its gap. The melt's height is fixed by an assumed volume for each oxide, which the added thickness mostly repeats.", "note": "This is one small glass. Its step scatters from glass to glass by 0.6 to 1.2 V, depending on the layer, so only the mean of many is a prediction. A state's shares are of its weight inside VASP's PAW spheres, and another division would give other shares.", "zero_of_the_shifts": "The blank only adds HfO₂ to HfO₂, which should shift nothing, yet its vacuum step lies 0.21 ± 0.05 V from that of the stack with no layer, for an unknown cause. So the zero of these shifts is unsure by about that much, and those from the blank were mostly more negative than the measured ones. This layer's mean shift is negative from the blank and positive from the stack with no layer, so the calculation doesn't show which way it moves a threshold.", "threshold_shift_of_all_cells_V": {"mean": -0.121, "standard_error": 0.069, "cells": 128, "mean_from_the_stack_with_no_layer": 0.092}, "r2SCAN": {"vacuum_step_hafnia_less_silica_eV": -0.866, "slab_gap_eV": 3.688, "highest_filled_state_shares": {"Si": 0.0, "O": 0.95, "Hf": 0.05, "Yb": 0.0, "Zr": 0.0}, "lowest_empty_state_shares": {"Si": 0.0, "O": 0.13, "Hf": 0.78, "Yb": 0.06, "Zr": 0.03}, "threshold_shift_V": -0.394, "largest_force_left_eV_per_angstrom": 0.101, "dopants": {"Yb": {"effective_coordination_number": 4.2, "oxygen_bond_angstrom": 2.134, "share_of_its_oxygens_on_Si": 0.44, "share_of_its_oxygens_on_Hf": 0.56}, "Zr": {"effective_coordination_number": 3.94, "oxygen_bond_angstrom": 2.002, "share_of_its_oxygens_on_Si": 0.33, "share_of_its_oxygens_on_Hf": 0.56}}, "Si_O_Si_bridges": 43, "oxygens_on_one_Si": 10, "O_O_bonds": 0}, "structure_from_the_learned_potentials": {"cell_angstrom": [10.5, 10.5, 28.0], "elements": "Si O Si O O O O O O Si O O O O Si Si O Si O Si O O O O Si O Si Si O O Si O O Si Si Si O O O Si O Si O O O Si Si Si Si O O O O O O O O O O O Si Si O O Si O O Si O O O O O O O Hf Hf O O Hf O O O Hf O O Hf O Hf O O Hf O Hf O O Hf Hf O O Hf O O Hf O O O O Hf Hf Hf O O O O O Hf O Hf O O O O O O O O Hf Hf O O O Hf Hf Hf O O O O O O Hf Hf O O O Yb O O O O Zr O Yb Zr", "tags": "00010100001101010001111001111001111101100101001000011001000111011110001111212111112121212121211111221211212122221112212222211211122122121222122211111111111", "positions_angstrom": [[9.522, 5.212, 6.538], [1.116, 10.161, 7.749], [8.882, 2.516, 6.531], [0.887, 0.141, 11.845], [2.77, 6.05, 5.706], [7.626, 2.263, 13.051], [8.828, 3.955, 5.754], [6.67, 3.954, 9.104], [2.35, 8.626, 5.824], [1.227, 9.735, 6.159], [9.823, 8.775, 12.706], [10.223, 6.136, 12.842], [7.623, 1.512, 6.264], [4.456, 8.37, 10.122], [9.323, 7.994, 6.478], [3.357, 4.488, 9.284], [2.025, 3.406, 5.443], [4.542, 7.228, 8.989], [2.175, 1.933, 7.494], [2.429, 0.579, 11.531], [8.682, 1.349, 10.444], [0.534, 1.844, 9.468], [2.685, 1.89, 12.403], [5.944, 7.46, 8.17], [6.15, 8.318, 6.79], [3.345, 9.83, 12.051], [9.3, 7.3, 12.192], [10.268, 7.984, 9.57], [2.643, 0.552, 9.893], [8.635, 5.38, 7.906], [1.447, 2.0, 6.037], [7.508, 9.68, 11.115], [6.07, 2.27, 11.034], [7.134, 9.013, 12.57], [9.221, 2.368, 13.217], [9.874, 2.458, 10.404], [1.71, 0.561, 5.316], [4.2, 3.136, 9.517], [5.567, 8.529, 12.494], [3.375, 7.465, 6.274], [9.518, 6.581, 5.696], [6.224, 2.952, 12.512], [7.717, 8.217, 6.37], [4.372, 5.763, 9.631], [3.365, 7.484, 7.899], [2.111, 4.739, 6.419], [0.146, 10.103, 13.146], [8.258, 4.146, 8.881], [6.875, 0.624, 7.43], [3.033, 4.495, 7.715], [9.944, 7.774, 7.984], [7.417, 9.734, 14.0], [10.227, 2.664, 12.004], [5.924, 9.937, 6.882], [8.842, 2.826, 8.129], [9.839, 9.527, 9.878], [4.935, 7.755, 5.819], [0.576, 4.932, 6.918], [10.242, 9.147, 5.79], [1.197, 7.584, 10.151], [8.468, 10.348, 9.905], [5.732, 2.69, 9.521], [5.98, 1.523, 8.423], [9.233, 7.141, 10.583], [4.142, 8.512, 11.685], [9.215, 3.966, 10.187], [7.745, 7.438, 12.719], [1.67, 0.915, 8.646], [10.326, 1.927, 6.159], [8.086, 10.448, 8.276], [2.108, 4.587, 10.253], [3.577, 7.08, 12.266], [4.32, 4.892, 14.304], [1.94, 4.732, 13.306], [1.408, 4.645, 22.68], [8.394, 3.517, 16.273], [8.414, 6.09, 21.15], [0.979, 3.314, 18.22], [8.186, 3.503, 18.291], [10.36, 4.842, 18.592], [9.909, 4.878, 16.565], [4.5, 8.729, 18.52], [6.657, 2.255, 20.674], [8.197, 0.257, 15.659], [1.402, 2.202, 22.617], [4.975, 6.105, 19.104], [3.157, 3.498, 22.256], [1.392, 6.06, 18.976], [6.658, 3.504, 22.26], [9.319, 3.603, 14.311], [4.912, 9.896, 22.676], [3.219, 6.998, 18.485], [10.155, 7.497, 20.659], [4.7, 4.481, 16.31], [6.95, 5.013, 16.381], [9.67, 1.633, 16.38], [3.147, 3.135, 13.936], [3.076, 10.328, 18.258], [6.662, 10.224, 20.863], [8.414, 9.902, 22.674], [6.632, 2.026, 18.464], [3.162, 4.968, 20.864], [0.843, 6.851, 15.368], [6.448, 9.238, 18.698], [10.158, 10.224, 20.852], [1.303, 3.177, 15.179], [3.156, 2.247, 20.668], [2.072, 8.545, 17.682], [4.912, 0.839, 21.154], [10.162, 8.751, 22.242], [1.409, 0.836, 21.141], [10.15, 2.251, 20.662], [1.555, 0.756, 18.966], [9.619, 0.819, 13.757], [7.807, 0.436, 18.878], [8.41, 2.209, 22.626], [4.912, 6.087, 21.153], [5.051, 2.521, 13.49], [3.163, 8.75, 22.246], [6.672, 7.503, 20.668], [3.165, 7.496, 20.664], [3.164, 10.22, 20.856], [4.906, 4.648, 22.684], [6.849, 9.664, 16.712], [6.948, 7.415, 17.891], [1.411, 7.454, 22.612], [5.045, 0.709, 18.854], [0.452, 5.008, 14.592], [6.78, 5.396, 18.474], [8.421, 7.459, 22.624], [6.661, 4.975, 20.87], [7.09, 1.902, 16.366], [8.409, 0.843, 21.148], [1.411, 6.082, 21.146], [1.13, 1.993, 16.82], [4.904, 2.205, 22.63], [5.514, 3.72, 18.093], [4.917, 7.455, 22.622], [8.411, 4.653, 22.681], [10.16, 4.969, 20.86], [3.676, 2.905, 15.931], [6.667, 8.752, 22.252], [10.157, 3.499, 22.252], [1.412, 9.896, 22.667], [9.383, 9.095, 16.065], [3.513, 5.88, 16.901], [1.698, 6.07, 11.566], [8.611, 5.878, 19.087], [2.35, 0.404, 16.516], [5.906, 7.015, 14.83], [6.346, 4.589, 12.453], [5.365, 6.185, 13.224], [1.131, 9.719, 14.342], [7.458, 7.734, 15.926], [0.878, 8.67, 15.997]]}, "structure_after_r2SCAN": {"cell_angstrom": [10.5, 10.5, 28.0], "elements": "Si O Si O O O O O O Si O O O O Si Si O Si O Si O O O O Si O Si Si O O Si O O Si Si Si O O O Si O Si O O O Si Si Si Si O O O O O O O O O O O Si Si O O Si O O Si O O O O O O O Hf Hf O O Hf O O O Hf O O Hf O Hf O O Hf O Hf O O Hf Hf O O Hf O O Hf O O O O Hf Hf Hf O O O O O Hf O Hf O O O O O O O O Hf Hf O O O Hf Hf Hf O O O O O O Hf Hf O O O Yb O O O O Zr O Yb Zr", "tags": "00010100001101010001111001111001111101100101001000011001000111011110001111212111112121212121211111221211212122221112212222211211122122121222122211111111111", "positions_angstrom": [[9.522, 5.212, 6.538], [1.116, 10.161, 7.749], [8.882, 2.516, 6.531], [0.981, 0.081, 11.714], [2.77, 6.05, 5.706], [7.718, 2.156, 12.983], [8.828, 3.955, 5.754], [6.67, 3.954, 9.104], [2.35, 8.626, 5.824], [1.227, 9.735, 6.159], [9.923, 8.672, 12.574], [10.306, 6.043, 12.778], [7.623, 1.512, 6.264], [4.501, 8.354, 10.128], [9.323, 7.994, 6.478], [3.356, 4.466, 9.276], [2.025, 3.406, 5.443], [4.542, 7.228, 8.989], [2.175, 1.933, 7.494], [2.522, 0.524, 11.442], [8.709, 1.321, 10.421], [0.546, 1.834, 9.426], [2.777, 1.866, 12.259], [5.944, 7.46, 8.17], [6.15, 8.318, 6.79], [3.453, 9.822, 12.023], [9.379, 7.196, 12.118], [10.311, 7.966, 9.55], [2.714, 0.525, 9.815], [8.635, 5.38, 7.906], [1.447, 2.0, 6.037], [7.561, 9.612, 11.081], [6.084, 2.185, 11.02], [7.23, 8.912, 12.525], [9.315, 2.257, 13.118], [9.89, 2.442, 10.355], [1.71, 0.561, 5.316], [4.219, 3.138, 9.538], [5.659, 8.484, 12.485], [3.375, 7.465, 6.274], [9.518, 6.581, 5.696], [6.283, 2.82, 12.512], [7.717, 8.217, 6.37], [4.338, 5.766, 9.641], [3.365, 7.484, 7.899], [2.111, 4.739, 6.419], [0.257, 9.992, 13.001], [8.258, 4.146, 8.881], [6.875, 0.624, 7.43], [3.033, 4.495, 7.715], [9.944, 7.774, 7.984], [7.614, 9.562, 13.959], [10.324, 2.594, 11.925], [5.924, 9.937, 6.882], [8.842, 2.826, 8.129], [9.87, 9.502, 9.859], [4.935, 7.755, 5.819], [0.576, 4.932, 6.918], [10.242, 9.147, 5.79], [1.248, 7.581, 10.126], [8.498, 10.319, 9.886], [5.746, 2.676, 9.53], [5.98, 1.523, 8.423], [9.288, 7.058, 10.51], [4.233, 8.482, 11.702], [9.216, 3.948, 10.183], [7.839, 7.33, 12.674], [1.67, 0.915, 8.646], [10.326, 1.927, 6.159], [8.086, 10.448, 8.276], [2.082, 4.543, 10.212], [3.638, 7.054, 12.264], [4.399, 4.668, 14.309], [2.093, 4.659, 13.169], [1.68, 4.361, 22.399], [8.628, 3.317, 16.104], [8.685, 5.806, 20.868], [1.149, 3.114, 17.957], [8.413, 3.286, 18.1], [10.592, 4.658, 18.36], [10.064, 4.788, 16.366], [4.789, 8.448, 18.259], [6.928, 1.971, 20.393], [8.52, 0.093, 15.585], [1.674, 1.918, 22.336], [5.247, 5.854, 18.841], [3.429, 3.214, 21.975], [1.655, 5.809, 18.74], [6.93, 3.22, 21.979], [9.454, 3.5, 14.179], [5.183, 9.612, 22.395], [3.476, 6.731, 18.262], [10.427, 7.213, 20.378], [4.815, 4.039, 16.256], [7.072, 4.663, 16.164], [9.982, 1.464, 16.187], [3.185, 3.011, 13.82], [3.364, 10.04, 18.015], [6.933, 9.94, 20.582], [8.686, 9.618, 22.393], [6.918, 1.758, 18.261], [3.433, 4.684, 20.583], [1.126, 6.732, 15.193], [6.716, 8.944, 18.462], [10.43, 9.94, 20.572], [1.407, 3.05, 14.967], [3.428, 1.963, 20.387], [2.34, 8.284, 17.553], [5.183, 0.555, 20.873], [10.433, 8.467, 21.961], [1.681, 0.552, 20.86], [10.422, 1.967, 20.381], [1.88, 0.573, 18.677], [9.722, 0.692, 13.623], [8.124, 0.191, 18.632], [8.681, 1.925, 22.345], [5.183, 5.803, 20.872], [5.135, 2.357, 13.521], [3.435, 8.466, 21.965], [6.943, 7.219, 20.386], [3.437, 7.212, 20.383], [3.435, 9.936, 20.575], [5.177, 4.364, 22.403], [7.103, 9.47, 16.546], [7.223, 7.166, 17.584], [1.683, 7.17, 22.331], [5.333, 0.421, 18.61], [0.607, 4.913, 14.468], [7.023, 5.166, 18.2], [8.693, 7.175, 22.344], [6.932, 4.691, 20.59], [7.364, 1.693, 16.186], [8.681, 0.559, 20.867], [1.682, 5.798, 20.864], [1.5, 1.796, 16.613], [5.176, 1.921, 22.349], [5.729, 3.402, 17.96], [5.188, 7.171, 22.342], [8.682, 4.369, 22.4], [10.432, 4.685, 20.579], [3.6, 2.556, 15.902], [6.938, 8.468, 21.971], [10.429, 3.215, 21.971], [1.684, 9.612, 22.386], [9.668, 8.935, 15.937], [3.675, 5.474, 16.783], [1.782, 6.053, 11.517], [8.838, 5.651, 18.833], [2.51, -0.004, 16.274], [6.001, 6.878, 14.751], [6.375, 4.46, 12.431], [5.348, 6.012, 13.223], [1.293, 9.583, 14.133], [7.675, 7.633, 15.62], [1.167, 8.575, 15.846]]}, "run_times": ["melt and quench of 2 cells with the learned potential PET-MAD, 64 runs (155 atoms): 2,494 to 3,785 s each on 4 vCPUs (AMD EPYC, Intel Xeon).", "r²SCAN relaxation in VASP, 128 runs (155 atoms): 905 to 5,719 s each on 16 vCPUs (AMD EPYC, Intel Xeon).", "HSE06 single point in VASP, 4 runs (155 atoms): 1,157 to 1,692 s each on 16 vCPUs (AMD EPYC, Intel Xeon)."]}